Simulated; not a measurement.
{"formula": "Ca3PtP2", "space_group": "Pnma", "property": "spin–orbit splittings at the band edges", "method": {"name": "r²SCAN with spin–orbit coupling", "program": "dft", "known_error": "In our tests on 11 semiconductors with no atom heavier than tellurium, r²SCAN's split-off energies were typically 5% under the measured ones (in Carrier and Wei, arXiv:cond-mat/0403409), while its gaps are usually too narrow, and its spin splittings have had only one test against measurement (Sakano et al., arXiv:1205.3005)."}, "notes": ["The bands, and so the gap, were made self-consistent with spin–orbit coupling, with no atom moved.", "The crystal has an inversion, which with time reversal keeps every level twofold, so no band's spins are split.", "Coordinates of k are in the reciprocal axes of the conventional cell."], "caution": "The crystal's structure or ground state is in some doubt; see the notes after the results.", "structure": {"cell": {"a": 11.281, "b": 4.229, "c": 11.428}, "sites": [["Ca", "4c", 0.0573, 0.25, 0.1206], ["Ca", "4c", 0.2082, 0.25, 0.8095], ["Ca", "4c", 0.3783, 0.25, 0.0519], ["Pt", "4c", 0.1265, 0.25, 0.3634], ["P", "4c", 0.3087, 0.25, 0.4894], ["P", "4c", 0.4792, 0.25, 0.811]], "relaxed_in": "r²SCAN", "starting_structure": "a calculated one from the Alexandria database"}, "values": {"r²SCAN_gap_without_the_coupling_eV": 0.12, "r²SCAN_gap_with_the_coupling_eV": 0.16, "valence_top_at": "near k = (0.01, 0.01, 0.49)", "conduction_bottom_at": "near k = (0.33, 0, 0)", "valence_spin_splitting_meV": 0, "valence_spin_splitting_coefficient_α_eV_Å": 0, "conduction_spin_splitting_meV": 0, "conduction_spin_splitting_coefficient_α_eV_Å": 0}, "ground_state": {"method": "r²SCAN", "program": "dft", "energy_above_hull_meV_per_atom": 56, "magnetic_order": "none"}, "notes_on_the_results": {"notes": ["Without the coupling, neither edge is a threefold level that lies clear of the other bands, so no split-off energy is given.", "The remaining notes are on the crystal's structure and ground state.", "In r²SCAN, a gap as narrow as this crystal's is often half the real one, or less."]}, "run_times": {"this_property": ["r²SCAN+SOC single point with band energies (24 atoms, 32 k-points, with a search for the band edges over many further k-points): 72 s on 16 vCPUs (Intel Xeon)."]}}